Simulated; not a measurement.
{"formula": "TaNb2Au", "space_group": "Cmmm", "property": "relaxed structure and formation energy", "method": {"name": "r²SCAN", "program": "our DFT code", "known_error": "On alloys and other crystals with few anions or none in our tests, it missed measured formation enthalpies by 0.05 eV per atom and volumes by 1.5% on average. Its competing phases and elements may have used one too. Put on one zero, their energies agreed within 0.13 meV per atom in nine of ten, but about one magnetic run in fifty ended in another state."}, "notes": ["A learned potential took the relaxation's first steps, and DFT finished it. No distortion of lower symmetry was looked for, except any that an order of spins or orbitals brings, so the crystal may be unstable against one.", "The values with spin–orbit coupling rest on a further run, with no atom moved. All the others leave it out. In our tests on six compounds, our DFT code and VASP differed by 0.01 eV per atom on average in the coupling's effect on the formation energy.", "The hull is built from a list of measured and predicted phases of these elements, in the same method. Most of those were relaxed by a learned potential and then loosely by DFT, which in a few left the potential's cell as it was.", "In our tests the cohesive energies of 22 transition metals missed by 0.4 eV per atom on average, and a compound carries its elements' errors in proportion.", "The states at the Fermi level are averaged over about 0.1 eV.", "The formation energy is relative to bcc Ta, bcc Nb and fcc Au.", "Our list of phases has no other structure of this formula, so none was compared."], "values": {"formation_energy_eV_per_atom": -0.118, "energy_above_hull_meV_per_atom": 17, "cohesive_energy_eV_per_atom": 6.18, "band_gap_eV": 0.0, "states_at_fermi_level_per_eV_per_atom": 0.66, "unenhanced_sommerfeld_coefficient_mJ_per_K2_per_mol_of_atoms": 1.56, "density_g_per_cm3": 13.21, "volume_Å3_per_atom": 17.72, "magnetic_order": "none", "formation_energy_with_spin_orbit_eV_per_atom": -0.135, "band_gap_with_spin_orbit_eV": 0.0, "states_at_fermi_level_with_spin_orbit_per_eV_per_atom": 0.66, "dimensions_of_bonding": 3, "is_polar": false, "nearest_neighbours_Å": {"Au–Au": 2.8, "Nb–Nb": 2.8, "Ta–Ta": 2.8}, "neighbours": {"Ta": "6 Ta (4 at 2.80 and 2 at 3.48 Å) and 8 Nb (4 at 2.90 and 4 at 3.20 Å)", "Nb": "6 Nb (4 at 2.80 and 2 at 3.48 Å), 4 Au (2 at 2.89 and 2 at 3.19 Å) and 4 Ta (2 at 2.90 and 2 at 3.20 Å)", "Au": "4 Au at 2.80 Å and 8 Nb (4 at 2.89 and 4 at 3.19 Å)"}, "lowest_mixture_of_other_formulas": [{"formula": "TaNb12Au3", "space_group": "Pmmm", "share_of_atoms": 0.579, "formation_energy_eV_per_atom": -0.121, "structure_is_by_analogy": true}, {"formula": "Ta2NbAu2", "space_group": "I4/mmm", "share_of_atoms": 0.328, "formation_energy_eV_per_atom": -0.18, "structure_is_from": "OQMD"}, {"formula": "Ta8Au", "space_group": "I4/mmm", "share_of_atoms": 0.093, "formation_energy_eV_per_atom": -0.062, "structure_is_from": "Alexandria"}], "energy_above_that_mixture_meV_per_atom": 17}, "structure": {"cell": {"a": 3.479, "b": 4.396, "c": 9.268}, "sites": [["Ta", "2a", 0, 0, 0], ["Nb", "4l", 0, 0.5, 0.2509], ["Au", "2d", 0, 0, 0.5]], "relaxed_in": "r²SCAN", "before_relaxation": {"source": "a calculated one, made by putting other elements into a structure from the Materials Project or the Crystallography Open Database and relaxing it with the learned potential PET-OMat", "space_group": "Cmmm", "cell": {"a": 3.492, "b": 4.461, "c": 9.283}, "sites": [["Ta", "2a", 0, 0, 0], ["Nb", "4l", 0, 0.5, 0.2503], ["Au", "2d", 0, 0, 0.5]]}}, "notes_on_the_results": {"notes": ["No lower state came from starting with parallel or opposed spins."]}, "run_times": {"relaxation_and_ground_state": ["Our DFT code, r²SCAN single point, 12 runs: from 5 s (4 atoms, 576 k-points, light settings) to 34 s (4 atoms, 484 k-points, spin-polarised, light settings) on 4 vCPUs, summing to 2.9 min.", "Our DFT code, r²SCAN relaxation (4 atoms, 484 k-points, 6 steps): 25 s on 4 vCPUs (Intel Xeon Platinum 8259CL).", "Our DFT code, r²SCAN relaxation (4 atoms, 2,888 k-points, 5 steps): 18 s on 16 vCPUs (AMD EPYC).", "Our DFT code, r²SCAN single point with band energies (4 atoms, 576 k-points, bands at 522 k-points): 24 s on 4 vCPUs (Intel Xeon Platinum 8488C).", "Our DFT code, r²SCAN single point with density of states (4 atoms, 2,000 k-points): 23 s on 4 vCPUs (Intel Xeon Platinum 8259CL).", "Our DFT code, r²SCAN+SOC single point with density of states (4 atoms, 2,000 k-points): 3 s on one H100 GPU.", "Together these used 21 vCPU-minutes and 3 s of an H100."]}}